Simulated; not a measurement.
{"formula": "CaYO2(O2)", "space_group": "Cm", "property": "quasiparticle band gap", "method": {"name": "G₀W₀ from r²SCAN, without phonons or spin–orbit coupling, but for the values that name the coupling", "program": "VASP 6.6.1", "known_error": "We have no test on such magnets, and in our tests on 16 magnetic insulators of 3d metals, G₀W₀ from r²SCAN missed the measured gap, mostly an optical one, by 0.35 eV on average and by 1.1 at worst, and was usually too narrow. Our tests of G₀W₀ on magnets broadened the response by 0.4 eV, and not by 0.1 as here, and didn't use VASP's spectral method."}, "notes": ["Whether the gap is direct is judged in the zone of the magnetic cell, which is twice as large as the crystal's primitive cell and folds its bands.", "VASP gives the quasiparticle levels, in the ground state's magnetic order, and our own scripts extrapolate them in k-points and basis and interpolate them between k-points.", "The remaining notes are on the crystal's structure and ground state.", "r²SCAN can choose the wrong magnetic order, or give one to a crystal that really has none."], "structure": {"cell": {"a": 6.779, "b": 3.711, "c": 6.678, "beta": 96.44}, "sites": [["Ca", "2a", 0, 0, 0], ["Y", "2a", 0.3694, 0, 0.4048], ["O", "2a", 0.0413, 0, 0.3717], ["O", "2a", 0.3343, 0, 0.0804], ["O", "2a", 0.598, 0, 0.7319], ["O", "2a", 0.7768, 0, 0.6678]], "relaxed_in": "r²SCAN", "starting_structure": "a calculated one from the Alexandria database"}, "values": {"band_gap_eV": 2.38, "gap_type": "indirect", "least_direct_gap_eV": 2.46, "numerical_error_eV": 0.08, "band_gap_with_spin_orbit_eV": 2.38, "band_gap_in_r²SCAN_eV": 0.56, "quasiparticle_weight_at_valence_top": 0.66, "quasiparticle_weight_at_conduction_bottom": 0.63}, "ground_state": {"method": "r²SCAN", "program": "our DFT code", "energy_above_hull_meV_per_atom": 104, "band_gap_eV": 0.55, "magnetic_order": "antiferromagnetic"}, "notes_on_the_results": {"notes": ["By their charge within the atoms' spheres, the states at the top are 75% O p, and those at the bottom 68% O p. At the k-points that were calculated, the lowest empty level with 35% or more of its charge in d orbitals lies 6.21 eV above the bottom. It has 39% in them, with most on Y. In r²SCAN that margin is 6.12 eV. The bands are mixed, so counting d levels from another share moves G₀W₀'s margin, to 4.43 eV from 30% and 6.64 eV from 50%. In these runs r²SCAN's own gap is 0.56 eV. The electrons' permittivity ε∞, in the RPA on r²SCAN's orbitals, is 3.7 on the finest mesh, and 3.9 on the one before. The quasiparticles' weights Z are 0.66 at the top and 0.63 at the bottom.", "Convergence: meshes of 4 and 16 k-points, with the screening and the empty bands cut off at 100 eV, put the two edge states 2.38 eV apart. Extrapolating the mesh changes that by −0.01 eV, and extrapolating the basis by 0.00 eV. These steps are numerical, and only their sum is G₀W₀'s gap. The basis's effect was found on a coarse mesh, with cutoffs of up to 340 eV, and carried to these states by a fit on their orbitals. The gap's numerical error is about ±0.08 eV, mostly from the basis.", "With spin–orbit coupling and the spins along c, the gap is 2.38 eV and the lowest empty d level lies 6.21 eV above the bottom. The shifts are those of like states in self-consistent r²SCAN, at the edges' k-points and others near them in energy. That run starts from the collinear filling of the orbitals, and tries no other.", "The main G₀W₀ runs broaden the response by 0.1 eV, on 512 frequencies, and find the self-energy by VASP's spectral method, with their GW step on an unpatched build. Those for the basis's effect, of which only the differences are used, broaden it by 0.4 eV, on 128, without that method. The numerical error has no term for either broadening, which can leave the gap too wide where the starting gap is narrow.", "The numerical error leaves out that of the integral over frequency in the basis's runs, which is least accurate for empty d levels."]}, "run_times": {"this_property": ["Our DFT code, r²SCAN single point with band energies (12 atoms, 250 k-points, bands at 3 k-points, spin-polarised): 20 s on 16 vCPUs (Intel Xeon)."]}}